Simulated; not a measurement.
{"formula": "CsNi(CN)2Br", "space_group": "I4/mmm", "property": "band gap", "method": {"name": "HSE06, without phonons or spin–orbit coupling", "program": "dft", "known_error": "In our tests on 44 magnetic insulators of 3d metals, HSE06 missed the measured gap, mostly an edge of absorption, by 0.7 eV on average, and was usually too wide."}, "notes": ["Whether the gap is direct is judged in the zone of the magnetic cell, which is twice as large as the crystal's primitive cell and folds its bands.", "Excitations within a partly filled d shell can absorb light far below this gap.", "The remaining notes are on the crystal's structure and ground state.", "r²SCAN can choose the wrong magnetic order, or give one to a crystal that really has none."], "values": {"band_gap_eV": 3.64, "gap_type": "indirect", "least_direct_gap_eV": 3.86}, "structure": {"cell": {"a": 7.124, "c": 11.552}, "sites": [["Cs", "4d", 0, 0.5, 0.25], ["Ni", "2a", 0, 0, 0], ["Ni", "2b", 0, 0, 0.5], ["C", "8h", 0.1827, 0.1827, 0], ["N", "8h", 0.2981, 0.2981, 0], ["Br", "4e", 0, 0, 0.2734]], "relaxed_in": "r²SCAN", "starting_structure": "a calculated one from the Open Quantum Materials Database"}, "ground_state": {"method": "r²SCAN", "program": "dft", "energy_above_hull_meV_per_atom": 161, "band_gap_eV": 1.85, "magnetic_order": "antiferromagnetic"}, "run_times": {"this_property": ["HSE06 single point with band energies (28 atoms, 15 k-points, bands at 6 k-points, spin-polarised): 86 s on 16 vCPUs (AMD EPYC)."]}}